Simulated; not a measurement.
{"formula": "Ba(OH)Cl", "space_group": "Pnma", "property": "Seebeck coefficient against doping and temperature", "of": {"carriers": "holes"}, "method": {"name": "Boltzmann equation at a constant relaxation time, on HSE06's bands with spin–orbit coupling", "program": "The DFT code and BoltzTraP2 26.3.1", "known_error": "In our only tests with gaps over 1 eV in r²SCAN, on three oxides and TiCoSb, whose gaps reach 2.2 eV, it fell short of all 14 measured coefficients, typically by a third. Our tests had bands that were fitted to HSE06's levels at fewer k-points. Our checks add no k-points between the lines that a note describes, so a value can occasionally be off by several times what they show, above all where many bands cross near an edge, as in a supercell."}, "notes": ["Each mass is that of one parabolic band with as many holes and the same conductivity or Seebeck coefficient.", "The values without an axis are for grains of all orientations side by side.", "While one sign of carrier conducts, the coefficient depends on how the relaxation time changes with energy, and not on its length. The second set of values has scattering in proportion to the density of states, which in doped crystals missed measurements by more, nearly always falling short, and sometimes had the wrong sign.", "Doping only moves the Fermi level in the static crystal's bands, which is crude at 10²¹ per cm³. Phonon drag and polarons are left out, and whether the crystal can be so doped or so heated isn't calculated.", "The remaining notes are on the crystal's structure and ground state.", "The gap in r²SCAN is typically 20 to 30% too narrow, by our tests."], "caution": "Some of these results are doubtful; see the notes after them.", "values": {"net_doping_per_cm3": [1e+18, 1e+19, 1e+20, 1e+21], "seebeck_coefficient_microvolt_per_K": {"300 K": [691, 493, 302, 131], "600 K": [781, 582, 385, 192], "900 K": [823, 625, 427, 230]}, "seebeck_coefficient_with_scattering_by_density_of_states_microvolt_per_K": {"300 K": [564, 368, 188, 74], "600 K": [698, 500, 305, 127], "900 K": [760, 562, 364, 173]}, "seebeck_coefficient_by_axis_microvolt_per_K": {"a": {"300 K": [null, null, null, 134], "600 K": [784, 586, 388, 194], "900 K": [832, 633, 435, 240]}, "b": {"300 K": [689, 491, 300, 126], "600 K": [778, 580, 382, 190], "900 K": [821, 622, 424, 228]}, "c": {"300 K": [null, null, null, 134], "600 K": [782, 583, 386, 193], "900 K": [822, 623, 425, 228]}}, "conductivity_over_relaxation_time_1e18_per_ohm_m_s": {"300 K": [0.013, 0.13, 1.3, 11], "600 K": [0.0093, 0.093, 0.92, 8.3], "900 K": [0.0065, 0.065, 0.64, 6.0]}, "conductivity_over_relaxation_time_by_axis_1e18_per_ohm_m_s": {"a": {"300 K": [null, null, null, 6.4], "600 K": [0.0052, 0.052, 0.51, 4.7], "900 K": [0.0037, 0.037, 0.37, 3.4]}, "b": {"300 K": [0.015, 0.15, 1.5, 13], "600 K": [0.011, 0.11, 1.1, 9.6], "900 K": [0.0075, 0.075, 0.74, 6.8]}, "c": {"300 K": [null, null, null, 14], "600 K": [0.012, 0.12, 1.2, 11], "900 K": [0.0083, 0.083, 0.82, 7.6]}}, "fermi_level_below_the_valence_band_top_eV": {"300 K": [-0.13, -0.07, -0.01, 0.08], "600 K": [-0.34, -0.22, -0.1, 0.03], "900 K": [-0.58, -0.4, -0.22, -0.03]}, "conductivity_mass_in_electron_masses": {"300 K": [2.2, 2.2, 2.3, 2.5], "600 K": [3.0, 3.0, 3.1, 3.4], "900 K": [4.3, 4.3, 4.4, 4.7]}, "seebeck_mass_in_electron_masses": {"300 K": [4.6, 4.6, 4.8, 5.0], "600 K": [4.6, 4.6, 4.6, 4.5], "900 K": [4.3, 4.3, 4.3, 4.1]}, "highest_power_factor_over_relaxation_time_1e10_W_per_m_K2_s": {"300 K": 20, "600 K": 31, "900 K": 32}, "doping_at_that_power_factor_per_cm3": {"300 K": 7e+20, "600 K": 1e+21, "900 K": 1e+21}, "seebeck_coefficient_at_that_power_factor_microvolt_per_K": {"300 K": 152, "600 K": 192, "900 K": 230}, "gap_of_these_bands_eV": 6.56}, "structure": {"cell": {"a": 7.398, "b": 4.709, "c": 8.342}, "sites": [["Ba", "4c", 0.1886, 0.25, 0.1102], ["O", "4c", 0.3369, 0.25, 0.4281], ["H", "4c", 0.2106, 0.25, 0.4577], ["Cl", "4c", 0.493, 0.25, 0.8303]], "relaxed_in": "r²SCAN", "starting_structure": "a calculated one from the Materials Project"}, "ground_state": {"method": "r²SCAN", "program": "dft", "energy_above_hull_meV_per_atom": 0, "magnetic_order": "none"}, "notes_on_the_results": {"notes": ["HSE06's levels were calculated at every k-point. A rough fit to them, from r²SCAN's bands, served only to choose the first of those k-points.", "The bands have a gap of 6.56 eV, against a gap of 5.63 eV in r²SCAN with spin–orbit coupling.", "Within 0.3 eV of their top, the valence bands have maxima at Γ (one valley), at a point near k = (0, 0.25, 0.5) (2 valleys, 0.08 eV lower), at Γ (one valley, 0.10 eV lower), at the zone-boundary point k = (0, 0.5, 0) (one valley, 0.21 eV lower) and further off at other points. Here k is in the reciprocal axes of the conventional cell. Valleys with a barrier of under 15 meV between them count as one. Where two bands cross, the interpolation can make the crossing look like a valley.", "The sums count the calculated bands' states within 1.2 eV of the band edges, with BoltzTraP2's limit on the Fermi function's argument (fd._FD_XMAX) set to 60. For the second set, our script finds the mean squared velocity at each energy in bins of 0.005 meV, on up to eight randomly shifted k-meshes.", "BoltzTraP2 interpolated the bands from 371 k-points that symmetry leaves distinct, and misses further points near the edges by about 1 meV. The crystal's lattice planes lie up to 8.3 Å apart, so each k-point near a band edge was put on a line of 12 across the zone, at right angles to those planes. As a check, the sums were repeated with lines of half as many, and with a Fourier series that is smoother from one line to the next, each time with other random shifts. That changes the given tables of Seebeck coefficients and conductivities by 5% or less, with a coefficient's size taken as at least 86 μV/K and at most 500. Any that it changes by over 5%, or doesn't give, is null, as is an axis's coefficient wherever its conductivity is. So is any mass or power factor that rests on one, or itself changes by over 10%, or whose best doping isn't settled.", "The highest power factor is sought among the dopings of 10¹⁷ to 10²¹ per cm³ that give the coefficient the carriers' own sign, and leave the Fermi level within 0.5 eV of the gap. At 600 and 900 K it is still rising at one of those limits."]}, "run_times": {"this_property": ["r²SCAN+SOC single point with band energies, 6 runs (16 atoms, 45 k-points): from 10 s (bands at 27 k-points) to 37 s (bands at 85 k-points) on 16 vCPUs (AMD EPYC), summing to 91 s.", "Gaussian-process model of a hybrid's correction to the bands, 5 runs: 1 to 4 s each on 4 vCPUs (AMD EPYC), summing to 10 s.", "HSE06+SOC single point with band energies, 4 runs (16 atoms, 18 k-points, light settings): from 74 s (bands at 13 k-points) to 97 s (bands at 18 k-points) on 16 vCPUs (AMD EPYC), summing to 5.8 min.", "HSE06+SOC single point with band energies, 4 runs (16 atoms, 18 k-points, light settings): from 17 min (bands at 119 k-points) to 22 min (bands at 85 k-points) on 16 vCPUs (Intel Xeon), summing to 78 min.", "BoltzTraP2, band interpolation and Boltzmann transport, 3 runs (16 atoms, 18 bands): from 31 s to 53 s (both of those: 371 irreducible k-points) on 4 vCPUs (Intel Xeon), summing to 2.1 min.", "BoltzTraP2, band interpolation and search for valleys (16 atoms, 18 bands, 124 irreducible k-points): 2 s on 4 vCPUs (Intel Xeon).", "Together these used 23 vCPU-hours."]}}